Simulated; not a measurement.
{"formula": "NiU2O6", "space_group": "P321", "property": "magnetic ground state among collinear orders", "method": {"name": "r²SCAN+U (U = 2.4 eV on Ni and 1 eV on uranium)", "program": "dft", "known_error": "On oxides and halides with a U in our tests, it told rightly whether a magnet has a net moment or is an antiferromagnet in 158 of 184, missed measured ordered moments by 0.3 μB on average, and gave an order to 10 of 11 that really have none."}, "notes": ["The moments are spins alone, and a site's is that within a sphere whose radius is about 0.4 of its atom's shortest bond.", "A label such as Ni1 counts that element's sites, in the structure's order.", "The values with spin–orbit coupling rest on a further run, with no atom moved and the spins started along c. All the others leave it out.", "The moments on uranium are the spins alone, without the orbital moment, which opposes the spin and is usually as large or larger. The real moments on uranium, and their order, may be quite different, or they may vanish.", "In our tests on oxides, the gap in r²SCAN with a U missed measured ones by 0.5 eV on average, and was about as often too wide as too narrow.", "With spin–orbit coupling a gap in r²SCAN+U is usually too narrow, so it needn't be nearer the real one than the gap without."], "caution": "Some of these results are doubtful; see the notes after them.", "structure": {"cell": {"a": 9.066, "c": 5.031}, "sites": [["Ni", "1a", 0, 0, 0], ["Ni", "2d", "1/3", "2/3", 0.4958], ["U", "3e", 0.356, 0, 0], ["U", "3f", 0.6904, 0, 0.5], ["O", "6g", 0.097, 0.2209, 0.224], ["O", "6g", 0.1136, 0.5695, 0.2658], ["O", "6g", 0.2208, 0.4468, 0.7272]], "relaxed_in": "r²SCAN+U (U = 2.4 eV on Ni and 1 eV on uranium)", "starting_structure": "a calculated one from the Materials Project"}, "values": {"magnetic_order": "ferrimagnetic", "kind_of_order_is_decided_in_this_method": true, "net_moment_μB_per_formula_unit": 0.67, "magnetisation_T": 0.065, "site_moments_μB": {"Ni1": -1.69, "Ni2": 1.69, "U1": 0.95, "U2": -0.92, "O1": -0.04, "O2": 0.03, "O3": 0.04}, "with_spin_orbit": {"sizes_of_spin_moments_μB": {"Ni": 1.69, "U": 0.87}, "net_spin_moment_μB_per_formula_unit": 0.67}, "without_it_on_the_same_k_points": {"sizes_of_spin_moments_μB": {"Ni": 1.69, "U": 0.94}, "net_spin_moment_μB_per_formula_unit": 0.67}, "list_of_orders": [{"order": "the ground state's order (spins opposed in all of the Ni2–U2 pairs at 3.14 Å, all of the Ni1–U1 pairs at 3.23 Å, none of the Ni2–U1 pairs at 3.84 Å and all of the U1–U2 pairs at 3.94 Å)", "energy_meV_per_magnetic_atom": -6.2}, {"order": "spins opposed in all of the Ni2–U2 pairs at 3.14 Å, none of the Ni1–U1 pairs at 3.23 Å, none of the Ni2–U1 pairs at 3.84 Å and all of the U1–U2 pairs at 3.94 Å", "energy_meV_per_magnetic_atom": -5.0}, {"order": "spins opposed in 2/3 of the Ni2–U2 pairs at 3.14 Å, all of the Ni1–U1 pairs at 3.23 Å, none of the Ni2–U1 pairs at 3.84 Å and 2/3 of the U1–U2 pairs at 3.94 Å", "energy_meV_per_magnetic_atom": -4.3}, {"order": "parallel spins", "energy_meV_per_magnetic_atom": 0}, {"order": "Ni opposed to U (spins opposed in all of the Ni2–U2 pairs at 3.14 Å, all of the Ni1–U1 pairs at 3.23 Å, all of the Ni2–U1 pairs at 3.84 Å and none of the U1–U2 pairs at 3.94 Å)", "energy_meV_per_magnetic_atom": 2.7}]}, "measured": ["The measured magnetic order is antiferromagnetic, by magnetic susceptibility and specific heat, at low temperature (Hinatsu et al., Journal of Nuclear Materials, 2009).", "A real order can be non-collinear, or repeat over a longer distance than any of the few arrangements that are calculated."], "ground_state": {"method": "r²SCAN+U", "program": "dft", "energy_above_hull_meV_per_atom": 0}, "notes_on_the_results": {"notes": ["By their coarse meshes of k-points, the list's energies can be several meV off.", "Spins are opposed in all of the Ni2–U2 pairs at 3.14 Å and in all of the Ni1–U1 pairs at 3.23 Å.", "This is the lowest state found from 65 collinear starts. The list's distances and energies, per Ni or U atom, are from rougher runs with fewer k-points, on the structure relaxed from parallel spins. With the full k-points, and relaxed only where that promised a gain, this state lies 6.2 meV per Ni or U atom below parallel spins. Relaxing this order promised next to no gain, so its structure is the one to which the parallel start relaxed. The list leaves out further states, from −3.3 up.", "The electrons with a U may settle in several states, and this is the lowest that a search found in this cell."]}}